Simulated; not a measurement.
{"formula": "MgAg4", "space_group": "I4/m", "property": "electric field gradients and quadrupole couplings", "method": {"name": "r²SCAN", "program": "dft", "known_error": "In our tests on 74 crystals, 83 quadrupole couplings of various elements lay typically 10% from the measured ones, and within 25% four times in five, though small ones can be far off."}, "notes": ["The gradients are for atoms at rest. Vzz is the tensor's principal value of largest size. A coupling is the size of eQVzz/h, for the isotope's tabulated quadrupole moment Q (Stone, IAEA, INDC(NDS)-0833, 2021)."], "caution": "Some of these results are doubtful; see the notes after them.", "values": {"sites": {"Mg": {"Vzz_1e21_V_per_m2": -0.08, "asymmetry": 0.0, "Vzz_axis": "along c", "isotope": "25Mg", "quadrupole_coupling_size_MHz": 0.398, "highest_NQR_line_MHz": 0.119}, "Ag": {"Vzz_1e21_V_per_m2": -1.98, "asymmetry": 0.86}}}, "structure": {"cell": {"a": 6.499, "c": 4.123}, "sites": [["Mg", "2a", 0, 0, 0], ["Ag", "8h", 0.2002, 0.4001, 0]], "relaxed_in": "r²SCAN", "starting_structure": "a calculated one from the Alexandria database"}, "ground_state": {"method": "r²SCAN", "program": "dft", "energy_above_hull_meV_per_atom": 2, "magnetic_order": "none"}, "notes_on_the_results": {"notes": ["At Ag, a coarser mesh of k-points may change the gradient by up to a quarter, or by 0.04 × 10²¹ V/m² where it is small.", "Where the asymmetry is near 1, Vzz's sign and axis say little."]}, "run_times": {"this_property": ["r²SCAN single point with electric field gradients (5 atoms, 4,860 k-points): 14 s on 16 vCPUs (AMD EPYC).", "r²SCAN single point with electric field gradients (5 atoms, 2,592 k-points): 27 s on 4 vCPUs (AMD EPYC).", "Together these used 5.5 vCPU-minutes."]}}